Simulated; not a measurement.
{"formula": "Sc2HfCo", "space_group": "Pnma", "property": "electric field gradients and quadrupole couplings", "method": {"name": "r²SCAN", "program": "dft", "known_error": "In our tests on 74 crystals, 83 quadrupole couplings of various elements lay typically 10% from the measured ones, and within 25% four times in five, though small ones can be far off."}, "notes": ["The gradients are for atoms at rest. Vzz is the tensor's principal value of largest size. A coupling is the size of eQVzz/h, for the isotope's tabulated quadrupole moment Q (Stone, IAEA, INDC(NDS)-0833, 2021).", "Spin–orbit coupling is left out, which can move the gradients at and beside Hf. In our tests it moved some heavy elements' by next to nothing, and Bi's in Bi₂Se₃ by over half.", "The remaining notes are on the crystal's structure and ground state.", "r²SCAN puts the magnetic metals Cr, Fe and Co too low in energy beside many of their compounds, so one that has been made can seem unstable, most of all where that element is among its competing phases."], "caution": "Some of these results are doubtful; see the notes after them.", "values": {"sites": {"Sc": {"Vzz_1e21_V_per_m2": -2.97, "asymmetry": 0.64, "Vzz_axis": "at 82° to its shortest bond (to Co)", "isotope": "45Sc", "quadrupole_coupling_size_MHz": 15.8, "highest_NQR_line_MHz": 3.24}, "Hf": {"Vzz_1e21_V_per_m2": -14.4, "asymmetry": 0.25, "isotope": "177Hf", "quadrupole_coupling_size_MHz": 1175, "highest_NQR_line_MHz": 250}, "Co": {"Vzz_1e21_V_per_m2": -7.45, "asymmetry": 0.98, "isotope": "59Co", "quadrupole_coupling_size_MHz": 75.7, "highest_NQR_line_MHz": 14.5}}}, "structure": {"cell": {"a": 6.259, "b": 8.786, "c": 5.778}, "sites": [["Sc", "8d", 0.1808, 0.0631, 0.1817], ["Hf", "4c", 0.0392, 0.25, 0.6268], ["Co", "4c", 0.3973, 0.25, 0.4682]], "relaxed_in": "r²SCAN", "starting_structure": "a calculated one from the Alexandria database"}, "ground_state": {"method": "r²SCAN", "program": "dft", "energy_above_hull_meV_per_atom": 94, "magnetic_order": "none"}, "notes_on_the_results": {"notes": ["At Hf and Co, a coarser mesh of k-points may change the gradient by up to a quarter, or by 0.04 × 10²¹ V/m² where it is small.", "Where the asymmetry is near 1, Vzz's sign and axis say little."]}, "run_times": {"this_property": ["r²SCAN single point with electric field gradients, 2 runs (16 atoms): 37 s (294 k-points) and 56 s (560 k-points) on 16 vCPUs (Intel Xeon)."]}}